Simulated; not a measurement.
{"formula": "TiCoCuSn", "space_group": "F-43m", "property": "relaxed structure and formation energy", "method": {"name": "r²SCAN", "program": "dft", "known_error": "On alloys and other crystals with few anions or none in our tests, it missed measured formation enthalpies by 0.05 eV per atom and volumes by 1.5% on average. Its competing phases and elements may have used any of our builds. Put on one zero, their energies agreed within 0.13 meV per atom in nine of ten, but about one magnetic run in fifty ended in another state."}, "notes": ["A learned potential took the relaxation's first steps, and DFT finished it. No distortion of lower symmetry was looked for, except any that an order of spins or orbitals brings, so the crystal may be unstable against one.", "The values with spin–orbit coupling rest on a further run, with no atom moved and the spins started along c. All the others leave it out.", "The hull is built from a list of measured and predicted phases of these elements, in the same method. Most of those were relaxed by a learned potential and then loosely by DFT, which in a few left the potential's cell as it was.", "In our tests the cohesive energies of 22 transition metals missed by 0.4 eV per atom on average, and a compound carries its elements' errors in proportion.", "Our list of phases has no other structure of this formula, so none was compared.", "r²SCAN puts the magnetic metals Cr, Fe and Co too low in energy beside many of their compounds, so one that has been made can seem unstable, most of all where that element is among its competing phases. In our tests, the formation energies of CoSb, Co₂P, Zr₂Co, HfCo₂, FeGe, FeSi and Cr₃Si lay about 0.1 to 0.2 eV per atom above measured ones, but those of Pt's alloys with Cr or Fe (CrPt₃, FePt, FePt₃ and Fe₃Pt) lay about as far below.", "Its gap is called direct or indirect in the zone of the magnetic cell, which is twice as large as the crystal's primitive cell and folds its bands.", "r²SCAN can choose the wrong magnetic order, or give one to a crystal that really has none."], "caution": "Some of these results are doubtful; see the notes after them.", "values": {"formation_energy_eV_per_atom": -0.194, "energy_above_hull_meV_per_atom": 85, "cohesive_energy_eV_per_atom": 4.34, "band_gap_eV": 0.12, "gap_is_direct": false, "least_direct_gap_eV": 0.32, "density_g_per_cm3": 8.41, "volume_Å3_per_atom": 14.27, "magnetic_order": "antiferromagnetic", "kind_of_order_is_decided_in_this_method": true, "net_moment_μB_per_formula_unit": 0.0, "formation_energy_with_spin_orbit_eV_per_atom": -0.193, "band_gap_with_spin_orbit_eV": 0.13, "dimensions_of_bonding": 3, "is_polar": false, "nearest_neighbours_Å": {"Co–Sn": 2.65, "Ti–Co": 2.65, "Ti–Cu": 2.65}, "neighbours": {"Ti": "4 Cu at 2.65 Å, 4 Co at 2.65 Å and 6 Sn at 3.06 Å", "Co": "4 Ti at 2.65 Å, 4 Sn at 2.65 Å and 6 Cu at 3.06 Å", "Cu": "4 Ti at 2.65 Å, 4 Sn at 2.65 Å and 6 Co at 3.06 Å", "Sn": "4 Co at 2.65 Å, 4 Cu at 2.65 Å and 6 Ti at 3.06 Å"}, "lowest_mixture_of_other_formulas": [{"formula": "Co2TiSn", "space_group": "Fm-3m", "share_of_atoms": 0.5, "formation_energy_eV_per_atom": -0.373, "structure_is_from": "the Materials Project"}, {"formula": "Cu", "share_of_atoms": 0.25}, {"formula": "Ti6Sn5", "space_group": "P6_3/mmc", "share_of_atoms": 0.172, "formation_energy_eV_per_atom": -0.397, "structure_is_from": "the Materials Project"}, {"formula": "Ti2Sn3", "space_group": "Cmce", "share_of_atoms": 0.078, "formation_energy_eV_per_atom": -0.303, "structure_is_from": "the Materials Project"}], "energy_above_that_mixture_meV_per_atom": 85}, "structure": {"cell": {"a": 6.112}, "sites": [["Ti", "4a", 0, 0, 0], ["Co", "4c", 0.25, 0.25, 0.25], ["Cu", "4d", 0.75, 0.75, 0.75], ["Sn", "4b", 0.5, 0.5, 0.5]], "relaxed_in": "r²SCAN", "before_relaxation": {"source": "a calculated one from the Open Quantum Materials Database", "space_group": "F-43m", "cell": {"a": 6.134}, "sites": [["Ti", "4a", 0, 0, 0], ["Co", "4c", 0.25, 0.25, 0.25], ["Cu", "4d", 0.75, 0.75, 0.75], ["Sn", "4b", 0.5, 0.5, 0.5]]}}, "notes_on_the_results": {"notes": ["The formation energy is relative to ω-Ti (lower in r²SCAN than its usual form), ferromagnetic fcc Co (lower in r²SCAN than its usual form), fcc Cu and grey Sn.", "In its magnetic order, a distortion strains the crystal by up to 0.3% and shifts atoms by up to 0.01 Å, which is averaged out in the structure that is given.", "Spin–orbit coupling changes the gap by at most a third, and on average narrows the direct gaps by under a third of the least one, so the bands are taken not to be inverted by it.", "Calculated moments can open a gap as narrow as this crystal's in one that is really a metal, as r²SCAN's do in TaSe₂, though a real gap may also be wider."]}, "run_times": {"relaxation_and_ground_state": ["The learned potential PET-OMat, first guess at the structure, which DFT may not use (4 atoms): 10 s on 4 vCPUs (AMD EPYC).", "r²SCAN single point (4 atoms, 6×6×6 k-mesh, spin-polarised): 10 s on 4 vCPUs (AMD EPYC).", "r²SCAN relaxation, 2 runs (4 atoms, 9×9×9 k-mesh, spin-polarised, 5 steps): 22 to 23 s each on 4 vCPUs (Intel Xeon).", "r²SCAN relaxation, 2 runs (spin-polarised): 12 s (8 atoms, 196 k-points, 4 steps) and 18 s (4 atoms, 16×16×16 k-mesh, 5 steps) on 16 vCPUs (AMD EPYC).", "r²SCAN single point, 9 runs (light settings): from 5 s (4 atoms, 8×8×8 k-mesh) to 58 s (16 atoms, 128 k-points, spin-polarised) on 4 vCPUs, summing to 4.2 min.", "r²SCAN single point (8 atoms, 2,048 k-points, spin-polarised): 26 s on 16 vCPUs (AMD EPYC).", "r²SCAN single point with band energies, 3 runs (8 atoms, 2,048 k-points, spin-polarised): from 33 s (bands at 150 k-points) to 39 s (bands at 36 k-points) on 16 vCPUs (AMD EPYC), summing to 1.8 min.", "r²SCAN single point with band energies (8 atoms, 108 k-points, bands at 10 k-points, spin-polarised): 16 s on 4 vCPUs (AMD EPYC).", "r²SCAN+SOC single point with band energies (8 atoms, 108 k-points, bands at 10 k-points): 69 s on 4 vCPUs (AMD EPYC).", "r²SCAN+SOC single point with band energies (8 atoms, 108 k-points, with a search for the band edges over many further k-points): 24 s on 16 vCPUs (AMD EPYC).", "Together these used 77 vCPU-minutes."]}}